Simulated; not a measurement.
{"formula": "Ni3IrB2", "space_group": "C2/m", "property": "relaxed structure and formation energy", "method": {"name": "r²SCAN", "program": "dft", "known_error": "On alloys and other crystals with few anions or none in our tests, it missed measured formation enthalpies by 0.05 eV per atom and volumes by 1.5% on average. Its competing phases and elements may have used any of our builds. Put on one zero, their energies agreed within 0.13 meV per atom in nine of ten, but about one magnetic run in fifty ended in another state."}, "notes": ["DFT took every step of the relaxation. No distortion of lower symmetry was looked for, except any that an order of spins or orbitals brings, so the crystal may be unstable against one.", "The values with spin–orbit coupling rest on a further run, with no atom moved. All the others leave it out.", "The hull is built from a list of measured and predicted phases of these elements, in the same method. Most of those were relaxed by a learned potential and then loosely by DFT, which in a few left the potential's cell as it was.", "In our tests the cohesive energies of 22 transition metals missed by 0.4 eV per atom on average, and a compound carries its elements' errors in proportion.", "The states at the Fermi level are averaged over about 0.1 eV.", "A label such as Ni1 counts that element's sites, in the structure's order.", "The formation energy is relative to ferromagnetic fcc Ni, fcc Ir and α-rhombohedral B.", "Our list of phases has no other structure of this formula, so none was compared."], "caution": "Some of these results are doubtful; see the notes after them.", "values": {"formation_energy_eV_per_atom": -0.218, "energy_above_hull_meV_per_atom": 48, "cohesive_energy_eV_per_atom": 5.8, "band_gap_eV": 0.0, "states_at_fermi_level_per_eV_per_atom": 0.4, "unenhanced_sommerfeld_coefficient_mJ_per_K2_per_mol_of_atoms": 0.94, "density_g_per_cm3": 10.7, "volume_Å3_per_atom": 10.08, "magnetic_order": "none", "formation_energy_with_spin_orbit_eV_per_atom": -0.212, "band_gap_with_spin_orbit_eV": 0.0, "states_at_fermi_level_with_spin_orbit_per_eV_per_atom": 0.41, "dimensions_of_bonding": 3, "is_polar": false, "nearest_neighbours_Å": {"Ni–B": 1.97, "Ir–B": 2.07}, "neighbours": {"Ni1": "4 B (1 at 2.08, 2 at 2.13 and 1 at 2.17 Å), 4 Ni (2 at 2.49, 1 at 2.60 and 1 at 2.75 Å) and 2 Ir at 2.67 Å", "Ni2": "3 B (2 at 1.98 and 1 at 2.09 Å), 4 Ni (1 at 2.30, 2 at 2.31 and 1 at 2.60 Å) and 2 Ir at 2.60 Å", "Ni3": "3 B (2 at 1.97 and 1 at 2.20 Å), 5 Ni (1 at 2.30, 2 at 2.42 and 2 at 2.49 Å) and 3 Ir (1 at 2.59 and 2 at 2.92 Å)", "Ir": "4 B (1 at 2.07, 2 at 2.13 and 1 at 2.29 Å), 7 Ni at 2.59 to 2.92 Å and 3 Ir (1 at 2.79 and 2 at 3.04 Å)", "B1": "5 Ni at 1.97 to 2.20 Å and 2 Ir at 2.13 Å", "B2": "5 Ni (2 at 1.98, 1 at 2.09 and 2 at 2.13 Å) and 2 Ir at 2.07 and 2.29 Å"}, "lowest_mixture_of_other_formulas": [{"formula": "Ni2B", "space_group": "I4/mcm", "share_of_atoms": 0.75, "formation_energy_eV_per_atom": -0.288, "structure_is_from": "the Materials Project"}, {"formula": "Ir2B", "space_group": "P2_1/m", "share_of_atoms": 0.25, "formation_energy_eV_per_atom": -0.202, "structure_is_from": "our own calculations"}], "energy_above_that_mixture_meV_per_atom": 48, "lower_form_from_a_second_start": {"space_group": "C2/m", "cell": {"a": 11.573, "b": 3.523, "c": 6.06, "beta": 99.4}, "sites": [["Ni", "4i", 0.0686, 0, 0.1777], ["Ni", "4i", 0.1915, 0, 0.5452], ["Ni", "4i", 0.3051, 0, 0.917], ["Ir", "4i", 0.4313, 0, 0.2983], ["B", "4i", 0.1267, 0, 0.876], ["B", "4i", 0.3794, 0, 0.624]]}}, "structure": {"cell": {"a": 11.849, "b": 3.04, "c": 7.261, "beta": 112.28}, "sites": [["Ni", "4i", 0.0777, 0, 0.1969], ["Ni", "4i", 0.2087, 0, 0.577], ["Ni", "4i", 0.2959, 0, 0.9189], ["Ir", "4i", 0.4252, 0, 0.2982], ["B", "4i", 0.1116, 0, 0.9232], ["B", "4i", 0.3862, 0, 0.5834]], "relaxed_in": "r²SCAN", "before_relaxation": {"source": "a calculated one from the Alexandria database", "space_group": "C2/m", "cell": {"a": 11.911, "b": 3.083, "c": 7.329, "beta": 112.38}, "sites": [["Ni", "4i", 0.0777, 0, 0.1968], ["Ni", "4i", 0.2085, 0, 0.5768], ["Ni", "4i", 0.2966, 0, 0.9199], ["Ir", "4i", 0.4253, 0, 0.2983], ["B", "4i", 0.1123, 0, 0.9202], ["B", "4i", 0.3859, 0, 0.5833]]}}, "notes_on_the_results": {"notes": ["Started from a learned potential's guess instead, DFT relaxes the crystal into another form, with space group C2/m and 10.15 Å³ per atom, which is 9 meV per atom lower, and which the energy above the hull doesn't count.", "Neighbours in that form: Ni1 has 4 B (1 at 2.05, 2 at 2.16 and 1 at 2.23 Å), 4 Ni (2 at 2.42, 1 at 2.44 and 1 at 2.46 Å) and 2 Ir at 2.56 Å [NiB₄ tetrahedron, angles 105 to 113°]. Ni2 has 4 B (2 at 2.13, 1 at 2.15 and 1 at 2.25 Å), 4 Ni (2 at 2.34, 1 at 2.42 and 1 at 2.44 Å) and 2 Ir at 2.54 Å [NiB₄ tetrahedron, angles 106 to 114°]. Ni3 has 4 B (1 at 2.04, 1 at 2.10 and 2 at 2.23 Å), 5 Ni (3 at 2.42 and 2 at 2.48 Å) and 1 Ir at 2.52 Å [NiB₄ tetrahedron, angles 104 to 116°]. Ir has 4 B (2 at 2.11, 1 at 2.15 and 1 at 2.16 Å), 5 Ni (1 at 2.52, 2 at 2.54 and 2 at 2.56 Å) and 1 Ir at 2.69 Å [IrB₄ tetrahedron, angles 103 to 113°]. B1 has 6 Ni at 2.04 to 2.25 Å and 2 Ir at 2.11 Å [BNi₆Ir₂ cube]. B2 has 6 Ni at 2.10 to 2.16 Å and 2 Ir at 2.15 and 2.16 Å [BNi₆Ir₂ cube].", "The other values and the later notes are of the crystal, and not of that form.", "The relaxed crystal is itself among the listed phases, one from Alexandria.", "No lower state came from starting with parallel spins."]}, "run_times": {"relaxation_and_ground_state": ["The learned potential PET-OMat, first guess at the structure, which DFT may not use (12 atoms): 10 s on 4 vCPUs (Intel Xeon).", "r²SCAN single point, 15 runs (12 atoms): from 10 s (80 k-points, spin-polarised) to 83 s (270 k-points, spin-polarised, light settings) on 4 vCPUs, summing to 7.3 min.", "r²SCAN single point (12 atoms, 270 k-points, spin-polarised, light settings): 6 s on 16 vCPUs (AMD EPYC).", "r²SCAN relaxation, 3 runs (12 atoms): from 19 s (324 k-points, 6 steps) to 56 s (375 k-points, 5 steps) on 4 vCPUs (AMD EPYC), summing to 1.8 min.", "r²SCAN relaxation (12 atoms, 875 k-points, 6 steps): 16 s on 16 vCPUs (AMD EPYC).", "r²SCAN single point with band energies (12 atoms, 432 k-points, bands at 514 k-points): 30 s on 16 vCPUs (Intel Xeon).", "r²SCAN single point with density of states (12 atoms, 180 k-points, 1,440-point k-mesh for the density of states): 6 s on 16 vCPUs (AMD EPYC).", "r²SCAN+SOC single point with density of states (12 atoms, 180 k-points, 1,440-point k-mesh for the density of states): 29 s on 16 vCPUs (AMD EPYC).", "Together these used 60 vCPU-minutes."]}}